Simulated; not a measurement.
{"formula": "MgCo8", "space_group": "I4/mmm", "property": "optical response and colour of a metal", "method": {"name": "r²SCAN", "program": "dft", "known_error": "In our tests on 21 metals, its reflectance near 633 nm missed the measured one by 4 percentage points in the median, but by 19 to 28 in copper, TiN and AuAl₂, and in an earlier test by 38 in VN."}, "notes": ["The spectrum is that of independent particles, without local fields or spin–orbit coupling. The free electrons' damping isn't calculated, but taken as 0.1 eV. The transitions between bands are smeared by 0.1 eV, and their lifetimes, which would smooth peaks and dips, are left out.", "A reflectance is a flat surface's at normal incidence, and the colour is that of its mirror reflection in daylight. They and ε are means over polarisations. The film is free-standing and has that mean ε, and the sunlight is AM1.5G. The sphere is far smaller than the wavelength, and a value for a range is a mean over photon energy. The dip is the lowest clear local minimum from 390 to 750 nm, and its place is only rough.", "These are the figures of the magnetic order that is given, and can change much with that order. The plasma energy and colour can be far off if the moments are false.", "The lowest plasmon is taken as the first energy at which ε₁ rises through zero with an ε₂ under 2, or under 5 if that zero is sharp. The strongest peak of energy loss can lie far higher. Over 8 eV ε₁ often grazes zero, so the plasmon can be many eV wide, and another zero could have counted. Its energy hasn't been tested against measurement.", "The remaining notes are on the crystal's structure and ground state.", "r²SCAN puts the magnetic metals Cr, Fe and Co too low in energy beside many of their compounds, so one that has been made can seem unstable, most of all where that element is among its competing phases.", "r²SCAN can give a metal moments that are too large, or that the real one lacks, and can choose the wrong order."], "values": {"unscreened_plasma_energy_of_free_electrons_eV": 5.51, "least_unscreened_plasma_energy_over_polarisations_eV": 5.33, "polarisation_of_plasmon_and_onset": "none, as they are those of the mean ε", "lowest_plasmon_eV": 11.76, "interband_onset_eV": null, "reflectance_percent": {"450 nm": 58, "550 nm": 64, "633 nm": 65, "650 nm": 65}, "permittivity_at_633_nm": {"ε1": -9.5, "ε2": 24}, "dip_in_reflectance": {"wavelength_nm": 420, "reflectance_percent": 56}, "interband_ε2": {"0.5 eV": 128, "0.75 eV": 57, "1 eV": 37, "1.25 eV": 26, "1.5 eV": 25, "2 eV": 23, "3 eV": 14, "5 eV": 4.9}, "plasmonic_quality_−ε1/ε2_at_633_nm": 0.4, "colour_CIELAB": {"L*": 84, "a*": -2, "b*": 5, "C*": 5}, "sunlight_absorbed_by_an_opaque_piece_percent": 31, "daylight_through_a_10_nm_film_percent": 20, "width_of_hyperbolic_range_eV": 0.0, "absorption_of_a_small_sphere_in_water_um2_per_um3": {"400 to 700 nm": 15, "700 to 1350 nm": 4.2}, "mean_interband_ε2_from_800_to_2500_nm": 46}, "structure": {"cell": {"a": 7.569, "c": 3.585}, "sites": [["Mg", "2a", 0, 0, 0], ["Co", "8h", 0.3232, 0.3232, 0], ["Co", "8i", 0.3418, 0, 0]], "relaxed_in": "r²SCAN", "starting_structure": "a calculated one from the Alexandria database"}, "ground_state": {"method": "r²SCAN", "program": "dft", "energy_above_hull_meV_per_atom": 74, "magnetic_order": "ferromagnetic"}, "notes_on_the_results": {"notes": ["The free electrons' plasma energy is 5.51 eV (5.3 across c and 5.9 along c). The mean ε₁ first rises through zero at 6.12 eV, but with an ε₂ of 4.6 that is too damped to count as a plasmon. With such a loss a zero counts only if its width is under a fifth of its energy, and this one's width is 2.94 eV. The lowest zero that is sharp, or has little loss, is the plasmon at 11.76 eV.", "Up to 8 eV, the mean ε₂ of the transitions between bands has a local peak of 7.4 at 6.6 eV. It is already over 1 at 0.3 eV, the lowest energy that is looked at, so no onset is given. A clear window, in which it stays under 1 just above the plasmon, is looked for only where the plasmon lies under 5 eV.", "The absorption of a small sphere of it in water has no strong, clear peak between 0.5 and 5 eV, but rises to 101 μm² per μm³ by 5 eV. The sphere's plasmon needs ε₁ near −3.5 and a small ε₂.", "From 6.07 eV to 6.15 eV, ε₁ is negative for one polarisation and positive for another. But to count as hyperbolic it has to be larger in size than ε₂ in both, and no such range is 0.05 eV wide. Within that stretch it comes nearest at 6.11 eV, where ε is −0.13 + 4.6i across c and 0.15 + 4.6i along c."]}, "run_times": {"this_property": ["r²SCAN single point with independent-particle optics (9 atoms, 1,029 k-points, 155 bands, k·p interpolation between the k-points, spin-polarised): 5.4 min on 4 vCPUs (AMD EPYC)."]}}